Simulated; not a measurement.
{"series": "X–H + HF → X–F + H₂ (X is the site's own atom), at the dangling bond that H109 leaves in a stack of SiO₂ on relaxed Si₀.₇₅Ge₀.₂₅(001), and in stacks of the same bonding, by the channel's share of Ge", "what_changes": "the channel's share of Ge", "about": "These values are gathered from the members' own records, and the series may have further members that aren't given here. A pair of members is compared in the methods that have both. The methods disagree on it if two put it in opposite orders, each by more than any stated margin, and it's otherwise too close to tell if one is within that margin. Signs are counted likewise. A percentage is null where the mean size is within the margin. Agreement between methods doesn't show that they're right.", "quantities": [{"quantity": "the barrier from the start, in eV", "methods_and_checks": [{"for": ["50%: a dangling bond on Ge, backed by two Si and one Ge, with Si₀.₅Ge₀.₅"], "about": "Plane-wave PAW DFT, with waves that fade out about a cutoff of 510 eV and end at 561, the one k-point (¼, ¼, ¼) and 0.01 eV of Gaussian smearing. A learned potential proposed each route, and r²SCAN and HSE06 each relaxed its ends and its elastic band, unless a member's note says otherwise. The other hybrids are single points on HSE06's path, and the other functionals on r²SCAN's. Each member has its own lowest route, so the partner atoms can differ, as well as what the series changes. A route has a start and an end. Each is this route's own local minimum, with the reactants or the products side by side, and their lowest form can lie well under it. A site alone was relaxed once from the clean stack's structure, with no search for lower forms. Against 10 measured activation energies of H₂'s reaction with dangling bonds and of the H's loss, with zero-point terms, HSE06 was 0.35 eV off on average (16% of their size). That missed our marks, but beat predicting no change between like cases. The others' mean misses were: HISS 0.36 eV (17%), r²SCAN 0.39 eV (18%). At the Si and Ge of a channel, its barriers counted from H₂ in the gas were on average 0.33 eV too low (21%), and its energies to free an H atom 0.48 eV too high (18%). Some of the measured barriers count from H₂ dissolved in the oxide, which could move that first error by 0.1 eV (6%) either way. Those are all in Si, SiGe, SiC or SiO₂, and no other material's, passivant's or step's energy was checked."}, {"for": ["75%: a dangling bond on Ge, backed by two Ge and one Si, with Si₀.₂₅Ge₀.₇₅"], "about": "Plane-wave PAW DFT, with waves that fade out about a cutoff of 510 eV and end at 561, the one k-point (¼, ¼, ¼) and 0.01 eV of Gaussian smearing. A learned potential proposed each route, and r²SCAN and HSE06 each relaxed its ends and its elastic band, unless a member's note says otherwise. The other hybrids are single points on HSE06's path, and the other functionals on r²SCAN's. Each member has its own lowest route, so the partner atoms can differ, as well as what the series changes. A route has a start and an end. Each is this route's own local minimum, with the reactants or the products side by side, and their lowest form can lie well under it. A site alone was relaxed once from the clean stack's structure, with no search for lower forms. Against 10 measured activation energies of H₂'s reaction with dangling bonds and of the H's loss, with zero-point terms, HSE06 was 0.35 eV off on average (16% of their size). That missed our marks, but beat predicting no change between like cases. The others' mean misses were: HISS 0.36 eV (17%), r²SCAN 0.39 eV (18%). At the Si and Ge of a channel, its barriers counted from H₂ in the gas were on average 0.33 eV too low (21%), and its energies to free an H atom 0.48 eV too high (18%). Some of the measured barriers count from H₂ dissolved in the oxide, which could move that first error by 0.1 eV (6%) either way. Those are all in Si, SiGe, SiC or SiO₂, and no other material's, passivant's or step's energy was checked. On SiO₂ on relaxed Si₀.₂₅Ge₀.₇₅(001): The alloy's order has two planes of pure Ge and two of half Ge in turn, which a trend with depth will follow."}], "members": [{"member": "50%: a dangling bond on Ge, backed by two Si and one Ge, with Si₀.₅Ge₀.₅", "note": "In r²SCAN another route's end, with the products placed otherwise, lies 0.62 eV under this one's, so the barrier from there is that much higher.", "HSE06": 1.55, "HISS": 1.7, "r²SCAN": 1.45, "r²SCAN+rVV10": 1.45, "RPBE": 1.24}, {"member": "75%: a dangling bond on Ge, backed by two Ge and one Si, with Si₀.₂₅Ge₀.₇₅", "note": "In r²SCAN another route's end, with the products placed otherwise, lies 0.62 eV under this one's, so the barrier from there is that much higher.", "HSE06": 1.7, "HISS": 1.84, "r²SCAN": 1.58, "r²SCAN+rVV10": 1.58, "RPBE": 1.49}], "agreement": {"margin": 0.05, "all methods": {"on_each_member's_sign": {"agree": 2, "disagree": 0}, "on_each_pair's_order": {"agree": 1, "disagree": 0}}, "HISS against HSE06": {"on_each_member's_sign": {"agree": 2, "disagree": 0}, "on_each_pair's_order": {"agree": 1, "disagree": 0}, "mean_difference": 0.145, "mean_absolute_difference_as_percent_of_the_mean_size": 8.9, "mean_absolute_difference_in_changes_between_members_as_percent_of_their_mean_size": 6.7}, "r²SCAN against HSE06": {"on_each_member's_sign": {"agree": 2, "disagree": 0}, "on_each_pair's_order": {"agree": 1, "disagree": 0}, "mean_difference": -0.11, "mean_absolute_difference_as_percent_of_the_mean_size": 6.8, "mean_absolute_difference_in_changes_between_members_as_percent_of_their_mean_size": 13.3}, "r²SCAN+rVV10 against HSE06": {"on_each_member's_sign": {"agree": 2, "disagree": 0}, "on_each_pair's_order": {"agree": 1, "disagree": 0}, "mean_difference": -0.11, "mean_absolute_difference_as_percent_of_the_mean_size": 6.8, "mean_absolute_difference_in_changes_between_members_as_percent_of_their_mean_size": 13.3}, "RPBE against HSE06": {"on_each_member's_sign": {"agree": 2, "disagree": 0}, "on_each_pair's_order": {"agree": 1, "disagree": 0}, "mean_difference": -0.26, "mean_absolute_difference_as_percent_of_the_mean_size": 16.0, "mean_absolute_difference_in_changes_between_members_as_percent_of_their_mean_size": 66.7}}}, {"quantity": "the reverse barrier, in eV", "methods_and_checks": [{"for": ["50%: a dangling bond on Ge, backed by two Si and one Ge, with Si₀.₅Ge₀.₅"], "about": "Plane-wave PAW DFT, with waves that fade out about a cutoff of 510 eV and end at 561, the one k-point (¼, ¼, ¼) and 0.01 eV of Gaussian smearing. A learned potential proposed each route, and r²SCAN and HSE06 each relaxed its ends and its elastic band, unless a member's note says otherwise. The other hybrids are single points on HSE06's path, and the other functionals on r²SCAN's. Each member has its own lowest route, so the partner atoms can differ, as well as what the series changes. A route has a start and an end. Each is this route's own local minimum, with the reactants or the products side by side, and their lowest form can lie well under it. A site alone was relaxed once from the clean stack's structure, with no search for lower forms. Against 10 measured activation energies of H₂'s reaction with dangling bonds and of the H's loss, with zero-point terms, HSE06 was 0.35 eV off on average (16% of their size). That missed our marks, but beat predicting no change between like cases. The others' mean misses were: HISS 0.36 eV (17%), r²SCAN 0.39 eV (18%). At the Si and Ge of a channel, its barriers counted from H₂ in the gas were on average 0.33 eV too low (21%), and its energies to free an H atom 0.48 eV too high (18%). Some of the measured barriers count from H₂ dissolved in the oxide, which could move that first error by 0.1 eV (6%) either way. Those are all in Si, SiGe, SiC or SiO₂, and no other material's, passivant's or step's energy was checked."}, {"for": ["75%: a dangling bond on Ge, backed by two Ge and one Si, with Si₀.₂₅Ge₀.₇₅"], "about": "Plane-wave PAW DFT, with waves that fade out about a cutoff of 510 eV and end at 561, the one k-point (¼, ¼, ¼) and 0.01 eV of Gaussian smearing. A learned potential proposed each route, and r²SCAN and HSE06 each relaxed its ends and its elastic band, unless a member's note says otherwise. The other hybrids are single points on HSE06's path, and the other functionals on r²SCAN's. Each member has its own lowest route, so the partner atoms can differ, as well as what the series changes. A route has a start and an end. Each is this route's own local minimum, with the reactants or the products side by side, and their lowest form can lie well under it. A site alone was relaxed once from the clean stack's structure, with no search for lower forms. Against 10 measured activation energies of H₂'s reaction with dangling bonds and of the H's loss, with zero-point terms, HSE06 was 0.35 eV off on average (16% of their size). That missed our marks, but beat predicting no change between like cases. The others' mean misses were: HISS 0.36 eV (17%), r²SCAN 0.39 eV (18%). At the Si and Ge of a channel, its barriers counted from H₂ in the gas were on average 0.33 eV too low (21%), and its energies to free an H atom 0.48 eV too high (18%). Some of the measured barriers count from H₂ dissolved in the oxide, which could move that first error by 0.1 eV (6%) either way. Those are all in Si, SiGe, SiC or SiO₂, and no other material's, passivant's or step's energy was checked. On SiO₂ on relaxed Si₀.₂₅Ge₀.₇₅(001): The alloy's order has two planes of pure Ge and two of half Ge in turn, which a trend with depth will follow."}], "members": [{"member": "50%: a dangling bond on Ge, backed by two Si and one Ge, with Si₀.₅Ge₀.₅", "note": "In r²SCAN another route's end, with the products placed otherwise, lies 0.62 eV under this one's, so the barrier from there is that much higher.", "HSE06": 1.07, "HISS": 1.21, "r²SCAN": 1.04, "r²SCAN+rVV10": 1.04, "RPBE": 0.9}, {"member": "75%: a dangling bond on Ge, backed by two Ge and one Si, with Si₀.₂₅Ge₀.₇₅", "note": "In r²SCAN another route's end, with the products placed otherwise, lies 0.62 eV under this one's, so the barrier from there is that much higher.", "HSE06": 1.07, "HISS": 1.22, "r²SCAN": 1.05, "r²SCAN+rVV10": 1.04, "RPBE": 0.9}], "agreement": {"margin": 0.05, "all methods": {"on_each_member's_sign": {"agree": 2, "disagree": 0}, "on_each_pair's_order": {"agree": 0, "disagree": 0, "too_close_to_tell": 1}}, "HISS against HSE06": {"on_each_member's_sign": {"agree": 2, "disagree": 0}, "on_each_pair's_order": {"agree": 0, "disagree": 0, "too_close_to_tell": 1}, "mean_difference": 0.145, "mean_absolute_difference_as_percent_of_the_mean_size": 13.6, "mean_absolute_difference_in_changes_between_members_as_percent_of_their_mean_size": null}, "r²SCAN against HSE06": {"on_each_member's_sign": {"agree": 2, "disagree": 0}, "on_each_pair's_order": {"agree": 0, "disagree": 0, "too_close_to_tell": 1}, "mean_difference": -0.025, "mean_absolute_difference_as_percent_of_the_mean_size": 2.3, "mean_absolute_difference_in_changes_between_members_as_percent_of_their_mean_size": null}, "r²SCAN+rVV10 against HSE06": {"on_each_member's_sign": {"agree": 2, "disagree": 0}, "on_each_pair's_order": {"agree": 0, "disagree": 0, "too_close_to_tell": 1}, "mean_difference": -0.03, "mean_absolute_difference_as_percent_of_the_mean_size": 2.8, "mean_absolute_difference_in_changes_between_members_as_percent_of_their_mean_size": null}, "RPBE against HSE06": {"on_each_member's_sign": {"agree": 2, "disagree": 0}, "on_each_pair's_order": {"agree": 0, "disagree": 0, "too_close_to_tell": 1}, "mean_difference": -0.17, "mean_absolute_difference_as_percent_of_the_mean_size": 15.9, "mean_absolute_difference_in_changes_between_members_as_percent_of_their_mean_size": null}}}, {"quantity": "the reaction energy, in eV", "methods_and_checks": [{"for": ["50%: a dangling bond on Ge, backed by two Si and one Ge, with Si₀.₅Ge₀.₅"], "about": "Plane-wave PAW DFT, with waves that fade out about a cutoff of 510 eV and end at 561, the one k-point (¼, ¼, ¼) and 0.01 eV of Gaussian smearing. A learned potential proposed each route, and r²SCAN and HSE06 each relaxed its ends and its elastic band, unless a member's note says otherwise. The other hybrids are single points on HSE06's path, and the other functionals on r²SCAN's. Each member has its own lowest route, so the partner atoms can differ, as well as what the series changes. A route has a start and an end. Each is this route's own local minimum, with the reactants or the products side by side, and their lowest form can lie well under it. A site alone was relaxed once from the clean stack's structure, with no search for lower forms. Against 10 measured activation energies of H₂'s reaction with dangling bonds and of the H's loss, with zero-point terms, HSE06 was 0.35 eV off on average (16% of their size). That missed our marks, but beat predicting no change between like cases. The others' mean misses were: HISS 0.36 eV (17%), r²SCAN 0.39 eV (18%). At the Si and Ge of a channel, its barriers counted from H₂ in the gas were on average 0.33 eV too low (21%), and its energies to free an H atom 0.48 eV too high (18%). Some of the measured barriers count from H₂ dissolved in the oxide, which could move that first error by 0.1 eV (6%) either way. Those are all in Si, SiGe, SiC or SiO₂, and no other material's, passivant's or step's energy was checked."}, {"for": ["75%: a dangling bond on Ge, backed by two Ge and one Si, with Si₀.₂₅Ge₀.₇₅"], "about": "Plane-wave PAW DFT, with waves that fade out about a cutoff of 510 eV and end at 561, the one k-point (¼, ¼, ¼) and 0.01 eV of Gaussian smearing. A learned potential proposed each route, and r²SCAN and HSE06 each relaxed its ends and its elastic band, unless a member's note says otherwise. The other hybrids are single points on HSE06's path, and the other functionals on r²SCAN's. Each member has its own lowest route, so the partner atoms can differ, as well as what the series changes. A route has a start and an end. Each is this route's own local minimum, with the reactants or the products side by side, and their lowest form can lie well under it. A site alone was relaxed once from the clean stack's structure, with no search for lower forms. Against 10 measured activation energies of H₂'s reaction with dangling bonds and of the H's loss, with zero-point terms, HSE06 was 0.35 eV off on average (16% of their size). That missed our marks, but beat predicting no change between like cases. The others' mean misses were: HISS 0.36 eV (17%), r²SCAN 0.39 eV (18%). At the Si and Ge of a channel, its barriers counted from H₂ in the gas were on average 0.33 eV too low (21%), and its energies to free an H atom 0.48 eV too high (18%). Some of the measured barriers count from H₂ dissolved in the oxide, which could move that first error by 0.1 eV (6%) either way. Those are all in Si, SiGe, SiC or SiO₂, and no other material's, passivant's or step's energy was checked. On SiO₂ on relaxed Si₀.₂₅Ge₀.₇₅(001): The alloy's order has two planes of pure Ge and two of half Ge in turn, which a trend with depth will follow."}], "members": [{"member": "50%: a dangling bond on Ge, backed by two Si and one Ge, with Si₀.₅Ge₀.₅", "note": "In r²SCAN another route's end, with the products placed otherwise, lies 0.62 eV under this one's, so the barrier from there is that much higher.", "HSE06": 0.48, "HISS": 0.5, "r²SCAN": 0.41, "r²SCAN+rVV10": 0.42, "RPBE": 0.34}, {"member": "75%: a dangling bond on Ge, backed by two Ge and one Si, with Si₀.₂₅Ge₀.₇₅", "note": "In r²SCAN another route's end, with the products placed otherwise, lies 0.62 eV under this one's, so the barrier from there is that much higher.", "HSE06": 0.63, "HISS": 0.62, "r²SCAN": 0.54, "r²SCAN+rVV10": 0.54, "RPBE": 0.59}], "agreement": {"margin": 0.05, "all methods": {"on_each_member's_sign": {"agree": 2, "disagree": 0}, "on_each_pair's_order": {"agree": 1, "disagree": 0}}, "HISS against HSE06": {"on_each_member's_sign": {"agree": 2, "disagree": 0}, "on_each_pair's_order": {"agree": 1, "disagree": 0}, "mean_difference": 0.005, "mean_absolute_difference_as_percent_of_the_mean_size": 2.7, "mean_absolute_difference_in_changes_between_members_as_percent_of_their_mean_size": 20.0}, "r²SCAN against HSE06": {"on_each_member's_sign": {"agree": 2, "disagree": 0}, "on_each_pair's_order": {"agree": 1, "disagree": 0}, "mean_difference": -0.08, "mean_absolute_difference_as_percent_of_the_mean_size": 14.4, "mean_absolute_difference_in_changes_between_members_as_percent_of_their_mean_size": 13.3}, "r²SCAN+rVV10 against HSE06": {"on_each_member's_sign": {"agree": 2, "disagree": 0}, "on_each_pair's_order": {"agree": 1, "disagree": 0}, "mean_difference": -0.075, "mean_absolute_difference_as_percent_of_the_mean_size": 13.5, "mean_absolute_difference_in_changes_between_members_as_percent_of_their_mean_size": 20.0}, "RPBE against HSE06": {"on_each_member's_sign": {"agree": 2, "disagree": 0}, "on_each_pair's_order": {"agree": 1, "disagree": 0}, "mean_difference": -0.09, "mean_absolute_difference_as_percent_of_the_mean_size": 16.2, "mean_absolute_difference_in_changes_between_members_as_percent_of_their_mean_size": 66.7}}}, {"quantity": "the top's height over the separated reactants, with the site neutral, any molecule in the gas and any carrier at the band edge of the material that each member names, in eV", "methods_and_checks": [{"for": ["50%: a dangling bond on Ge, backed by two Si and one Ge, with Si₀.₅Ge₀.₅"], "about": "Plane-wave PAW DFT, with waves that fade out about a cutoff of 510 eV and end at 561, the one k-point (¼, ¼, ¼) and 0.01 eV of Gaussian smearing. A learned potential proposed each route, and r²SCAN and HSE06 each relaxed its ends and its elastic band, unless a member's note says otherwise. The other hybrids are single points on HSE06's path, and the other functionals on r²SCAN's. Each member has its own lowest route, so the partner atoms can differ, as well as what the series changes. A route has a start and an end. Each is this route's own local minimum, with the reactants or the products side by side, and their lowest form can lie well under it. A site alone was relaxed once from the clean stack's structure, with no search for lower forms. Against 10 measured activation energies of H₂'s reaction with dangling bonds and of the H's loss, with zero-point terms, HSE06 was 0.35 eV off on average (16% of their size). That missed our marks, but beat predicting no change between like cases. The others' mean misses were: HISS 0.36 eV (17%), r²SCAN 0.39 eV (18%). At the Si and Ge of a channel, its barriers counted from H₂ in the gas were on average 0.33 eV too low (21%), and its energies to free an H atom 0.48 eV too high (18%). Some of the measured barriers count from H₂ dissolved in the oxide, which could move that first error by 0.1 eV (6%) either way. Those are all in Si, SiGe, SiC or SiO₂, and no other material's, passivant's or step's energy was checked."}, {"for": ["75%: a dangling bond on Ge, backed by two Ge and one Si, with Si₀.₂₅Ge₀.₇₅"], "about": "Plane-wave PAW DFT, with waves that fade out about a cutoff of 510 eV and end at 561, the one k-point (¼, ¼, ¼) and 0.01 eV of Gaussian smearing. A learned potential proposed each route, and r²SCAN and HSE06 each relaxed its ends and its elastic band, unless a member's note says otherwise. The other hybrids are single points on HSE06's path, and the other functionals on r²SCAN's. Each member has its own lowest route, so the partner atoms can differ, as well as what the series changes. A route has a start and an end. Each is this route's own local minimum, with the reactants or the products side by side, and their lowest form can lie well under it. A site alone was relaxed once from the clean stack's structure, with no search for lower forms. Against 10 measured activation energies of H₂'s reaction with dangling bonds and of the H's loss, with zero-point terms, HSE06 was 0.35 eV off on average (16% of their size). That missed our marks, but beat predicting no change between like cases. The others' mean misses were: HISS 0.36 eV (17%), r²SCAN 0.39 eV (18%). At the Si and Ge of a channel, its barriers counted from H₂ in the gas were on average 0.33 eV too low (21%), and its energies to free an H atom 0.48 eV too high (18%). Some of the measured barriers count from H₂ dissolved in the oxide, which could move that first error by 0.1 eV (6%) either way. Those are all in Si, SiGe, SiC or SiO₂, and no other material's, passivant's or step's energy was checked. On SiO₂ on relaxed Si₀.₂₅Ge₀.₇₅(001): The alloy's order has two planes of pure Ge and two of half Ge in turn, which a trend with depth will follow."}], "members": [{"member": "50%: a dangling bond on Ge, backed by two Si and one Ge, with Si₀.₅Ge₀.₅", "note": "In r²SCAN another route's end, with the products placed otherwise, lies 0.62 eV under this one's, so the barrier from there is that much higher.", "HSE06": 1.72, "HISS": 1.82, "r²SCAN": 1.43, "r²SCAN+rVV10": 1.27, "RPBE": 1.79}, {"member": "75%: a dangling bond on Ge, backed by two Ge and one Si, with Si₀.₂₅Ge₀.₇₅", "note": "In r²SCAN another route's end, with the products placed otherwise, lies 0.62 eV under this one's, so the barrier from there is that much higher.", "HSE06": 1.7, "HISS": 1.8, "r²SCAN": 1.4, "r²SCAN+rVV10": 1.25, "RPBE": 1.74}], "agreement": {"margin": 0.05, "all methods": {"on_each_member's_sign": {"agree": 2, "disagree": 0}, "on_each_pair's_order": {"agree": 0, "disagree": 0, "too_close_to_tell": 1}}, "HISS against HSE06": {"on_each_member's_sign": {"agree": 2, "disagree": 0}, "on_each_pair's_order": {"agree": 0, "disagree": 0, "too_close_to_tell": 1}, "mean_difference": 0.1, "mean_absolute_difference_as_percent_of_the_mean_size": 5.8, "mean_absolute_difference_in_changes_between_members_as_percent_of_their_mean_size": null}, "r²SCAN against HSE06": {"on_each_member's_sign": {"agree": 2, "disagree": 0}, "on_each_pair's_order": {"agree": 0, "disagree": 0, "too_close_to_tell": 1}, "mean_difference": -0.295, "mean_absolute_difference_as_percent_of_the_mean_size": 17.3, "mean_absolute_difference_in_changes_between_members_as_percent_of_their_mean_size": null}, "r²SCAN+rVV10 against HSE06": {"on_each_member's_sign": {"agree": 2, "disagree": 0}, "on_each_pair's_order": {"agree": 0, "disagree": 0, "too_close_to_tell": 1}, "mean_difference": -0.45, "mean_absolute_difference_as_percent_of_the_mean_size": 26.3, "mean_absolute_difference_in_changes_between_members_as_percent_of_their_mean_size": null}, "RPBE against HSE06": {"on_each_member's_sign": {"agree": 2, "disagree": 0}, "on_each_pair's_order": {"agree": 0, "disagree": 0, "too_close_to_tell": 1}, "mean_difference": 0.055, "mean_absolute_difference_as_percent_of_the_mean_size": 3.2, "mean_absolute_difference_in_changes_between_members_as_percent_of_their_mean_size": null}}}, {"quantity": "the reaction energy between the separated reactants and products, in eV", "methods_and_checks": [{"for": ["50%: a dangling bond on Ge, backed by two Si and one Ge, with Si₀.₅Ge₀.₅"], "about": "Plane-wave PAW DFT, with waves that fade out about a cutoff of 510 eV and end at 561, the one k-point (¼, ¼, ¼) and 0.01 eV of Gaussian smearing. A learned potential proposed each route, and r²SCAN and HSE06 each relaxed its ends and its elastic band, unless a member's note says otherwise. The other hybrids are single points on HSE06's path, and the other functionals on r²SCAN's. Each member has its own lowest route, so the partner atoms can differ, as well as what the series changes. A route has a start and an end. Each is this route's own local minimum, with the reactants or the products side by side, and their lowest form can lie well under it. A site alone was relaxed once from the clean stack's structure, with no search for lower forms. Against 10 measured activation energies of H₂'s reaction with dangling bonds and of the H's loss, with zero-point terms, HSE06 was 0.35 eV off on average (16% of their size). That missed our marks, but beat predicting no change between like cases. The others' mean misses were: HISS 0.36 eV (17%), r²SCAN 0.39 eV (18%). At the Si and Ge of a channel, its barriers counted from H₂ in the gas were on average 0.33 eV too low (21%), and its energies to free an H atom 0.48 eV too high (18%). Some of the measured barriers count from H₂ dissolved in the oxide, which could move that first error by 0.1 eV (6%) either way. Those are all in Si, SiGe, SiC or SiO₂, and no other material's, passivant's or step's energy was checked."}, {"for": ["75%: a dangling bond on Ge, backed by two Ge and one Si, with Si₀.₂₅Ge₀.₇₅"], "about": "Plane-wave PAW DFT, with waves that fade out about a cutoff of 510 eV and end at 561, the one k-point (¼, ¼, ¼) and 0.01 eV of Gaussian smearing. A learned potential proposed each route, and r²SCAN and HSE06 each relaxed its ends and its elastic band, unless a member's note says otherwise. The other hybrids are single points on HSE06's path, and the other functionals on r²SCAN's. Each member has its own lowest route, so the partner atoms can differ, as well as what the series changes. A route has a start and an end. Each is this route's own local minimum, with the reactants or the products side by side, and their lowest form can lie well under it. A site alone was relaxed once from the clean stack's structure, with no search for lower forms. Against 10 measured activation energies of H₂'s reaction with dangling bonds and of the H's loss, with zero-point terms, HSE06 was 0.35 eV off on average (16% of their size). That missed our marks, but beat predicting no change between like cases. The others' mean misses were: HISS 0.36 eV (17%), r²SCAN 0.39 eV (18%). At the Si and Ge of a channel, its barriers counted from H₂ in the gas were on average 0.33 eV too low (21%), and its energies to free an H atom 0.48 eV too high (18%). Some of the measured barriers count from H₂ dissolved in the oxide, which could move that first error by 0.1 eV (6%) either way. Those are all in Si, SiGe, SiC or SiO₂, and no other material's, passivant's or step's energy was checked. On SiO₂ on relaxed Si₀.₂₅Ge₀.₇₅(001): The alloy's order has two planes of pure Ge and two of half Ge in turn, which a trend with depth will follow."}], "members": [{"member": "50%: a dangling bond on Ge, backed by two Si and one Ge, with Si₀.₅Ge₀.₅", "note": "In r²SCAN another route's end, with the products placed otherwise, lies 0.62 eV under this one's, so the barrier from there is that much higher.", "HSE06": -0.09, "HISS": -0.09, "r²SCAN": -0.31, "r²SCAN+rVV10": -0.36, "RPBE": -0.15}, {"member": "75%: a dangling bond on Ge, backed by two Ge and one Si, with Si₀.₂₅Ge₀.₇₅", "note": "In r²SCAN another route's end, with the products placed otherwise, lies 0.62 eV under this one's, so the barrier from there is that much higher.", "HSE06": -0.11, "HISS": -0.11, "r²SCAN": -0.33, "r²SCAN+rVV10": -0.38, "RPBE": -0.17}], "agreement": {"margin": 0.05, "all methods": {"on_each_member's_sign": {"agree": 2, "disagree": 0}, "on_each_pair's_order": {"agree": 0, "disagree": 0, "too_close_to_tell": 1}}, "HISS against HSE06": {"on_each_member's_sign": {"agree": 2, "disagree": 0}, "on_each_pair's_order": {"agree": 0, "disagree": 0, "too_close_to_tell": 1}, "mean_difference": 0.0, "mean_absolute_difference_as_percent_of_the_mean_size": 0.0, "mean_absolute_difference_in_changes_between_members_as_percent_of_their_mean_size": null}, "r²SCAN against HSE06": {"on_each_member's_sign": {"agree": 2, "disagree": 0}, "on_each_pair's_order": {"agree": 0, "disagree": 0, "too_close_to_tell": 1}, "mean_difference": -0.22, "mean_absolute_difference_as_percent_of_the_mean_size": 220.0, "mean_absolute_difference_in_changes_between_members_as_percent_of_their_mean_size": null}, "r²SCAN+rVV10 against HSE06": {"on_each_member's_sign": {"agree": 2, "disagree": 0}, "on_each_pair's_order": {"agree": 0, "disagree": 0, "too_close_to_tell": 1}, "mean_difference": -0.27, "mean_absolute_difference_as_percent_of_the_mean_size": 270.0, "mean_absolute_difference_in_changes_between_members_as_percent_of_their_mean_size": null}, "RPBE against HSE06": {"on_each_member's_sign": {"agree": 2, "disagree": 0}, "on_each_pair's_order": {"agree": 0, "disagree": 0, "too_close_to_tell": 1}, "mean_difference": -0.06, "mean_absolute_difference_as_percent_of_the_mean_size": 60.0, "mean_absolute_difference_in_changes_between_members_as_percent_of_their_mean_size": null}}}]}